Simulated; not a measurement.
{"formula": "K2CAsPO7", "space_group": "P2_1/m", "property": "refractive index and optical absorption", "method": {"name": "r²SCAN by independent particles, moved to HSE06's gap, without excitons, local fields, phonons or spin–orbit coupling", "program": "dft", "known_error": "In our tests on 54 crystals with direct gaps over 1.2 eV, it missed the refractive index measured below the gap by 3% on average, while Abbe numbers were about a quarter too high, and absorption near the edge was often only half the measured."}, "notes": ["Coordinates of k are in the reciprocal axes of the conventional cell.", "The remaining notes are on the crystal's structure and ground state.", "The gap in r²SCAN is typically 20 to 30% too narrow, by our tests."], "caution": "The crystal's structure or ground state is in some doubt; see the notes after the results.", "structure": {"cell": {"a": 6.183, "b": 6.698, "c": 9.809, "beta": 96.39}, "sites": [["K", "4f", 0.2191, 0.0081, 0.2708], ["C", "2e", 0.2464, 0.25, 0.6053], ["As", "2e", 0.3591, 0.25, 0.8709], ["P", "2e", 0.7174, 0.25, 0.096], ["O", "2e", 0.0721, 0.25, 0.661], ["O", "2e", 0.2721, 0.25, 0.4823], ["O", "2e", 0.4337, 0.25, 0.6964], ["O", "2e", 0.65, 0.25, 0.9311], ["O", "2e", 0.9601, 0.25, 0.1182], ["O", "4f", 0.3943, 0.565, 0.8489]], "relaxed_in": "r²SCAN", "starting_structure": "a calculated one from the Materials Project"}, "values": {"refractive_index_at_long_wavelengths": 1.59, "electronic_permittivity": 2.54, "refractive_index_at_589_nm": 1.62, "refractive_index_at_589_nm_by_polarisation": {"at 24° from a": 1.58, "at 31° from c": 1.63, "along b": 1.64}, "birefringence_at_long_wavelengths": 0.049, "birefringence_at_589_nm": 0.061, "abbe_number": 41, "onset_of_direct_absorption_at_1_per_μm_eV": 5.81, "onset_above_band_gap_eV": 0.02, "onset_of_direct_absorption_at_10_per_μm_eV": 5.81, "direct_absorption_at_589_nm_per_μm": 0, "efficiency_of_an_ideal_solar_cell_0.5_μm_thick_by_direct_absorption_percent": 0.0}, "ground_state": {"method": "r²SCAN", "program": "dft", "energy_above_hull_meV_per_atom": 34, "magnetic_order": "none"}, "notes_on_the_results": {"notes": ["Every transition is moved up by 0.98 eV, which makes the least direct gap 5.81 eV, as in HSE06. The band gap in HSE06 is 5.79 eV, and without phonons nothing is absorbed between the two.", "The transition across r²SCAN's least direct gap, at the zone-boundary point k = (0.5, 0.5, 0), is allowed: its Kane energy 2|p|²/m is 3.22 eV, as a mean over polarisations. Several states lie at each end, and the Kane energy is summed over those at one end.", "The polarisations' onsets lie close together: their spread, from where one reaches 1 per μm to where all do, is 0.02 eV.", "Up to 13 eV, the mean ε₂, smoothed by 0.1 eV, has 6 peaks, of which the lowest in energy and the most prominent are 2.0 at 5.9 eV, 1.6 at 6.4 eV, 2.2 at 8.2 eV and 3.1 at 9.0 eV.", "The onsets share the error of HSE06's gap. In our tests on crystals other than halides to which it gave 4 to 6 eV, HSE06 missed 14 measured band gaps by 0.4 eV on average, nearly always too narrow, and 28 edges of absorption by as much, either way.", "The remaining notes are on the crystal's structure and ground state.", "The crystal's relaxation moved far from the starting structure."]}, "run_times": {"this_property": ["HSE06 single point with band energies (24 atoms, 12 k-points, bands at 8 k-points): 32 s on 16 vCPUs (Intel Xeon).", "r²SCAN single point with independent-particle optics (24 atoms, 48 k-points, 24-point k-mesh for the optics, 166 bands, k·p interpolation between the k-points): 1.8 min on 4 vCPUs (Intel Xeon).", "r²SCAN single point with independent-particle optics (24 atoms, 48 k-points, 1 k-point for the optics, 50 empty bands): 52 s on 4 vCPUs (Intel Xeon).", "Together these used 19 vCPU-minutes."]}}